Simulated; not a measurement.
{"material": "amorphous C₉₀Si₁₀ at 3.235 g/cm³", "family": "covalent amorphous films", "design": {"base": "C", "second": "Si", "second_percent": 10, "third": null, "third_percent": 0, "fourth": null, "fourth_percent": 0, "packing": 102}, "nominal_atomic_percent": {"C": 90.0, "Si": 10.0}, "method": "One cell of this glass, which learned potentials quenched from the melt and DFT then relaxed. One cell's values scatter about the glass's. Springs hindered gas molecules from forming while it was hot, and where there is Si they also hinder any O from bonding to C or H. The density is an input. So fast a quench leaves far more dangling bonds than a real film has, and the composition may really crystallise or unmix. VASP then calculated the cells in r²SCAN+rVV10 at one k-point, without spin. A learned potential proposes how the ions follow a strain or a field, and directions in which it slides are pinned. That can leave one cell's modulus a fifth too high. The moduli are Voigt's averages, an upper bound. Neighbours are counted within 0.4 Å of the sum of their covalent radii but not across four-membered rings, and their means are over the atoms other than hydrogen. The mean bond length averages each kind of bond's median, and leaves out bonds to hydrogen. The formation energy is from the elements' crystals and molecules, with no correction. The electrons' responses are plain r²SCAN's. The spectrum is of independent electrons on a finer mesh, with the empty bands raised by HSE06's shift. The index is at 633 nm, from ε∞ in a finite field, with that spectrum's dispersion.", "check_against_measurements": {"summary": "Against measurements on deposited films, at their measured densities, this method's mean error, and its root-mean-square error in a change, were: Young's modulus 15% high and 31% (9 cases, and 4 with no value); index 31% high and 76% (10 cases, and 7 with no value); dielectric constant κ 4% low and 23% (13 cases, and 1 with no value). Over amorphous materials of all sorts, they were 1% high and 2% for 50 bond lengths, and 1% high and 13% for 53 coordination numbers. The index did no better than predicting no change. No formation energy or thermal conductivity was compared.", "properties": {"Young's modulus": {"bar": "missed, with an error in a change of 31%, against a bar of 22% and 143% for predicting no change", "least_change_taken_as_resolved": "37%"}, "dielectric constant κ": {"bar": "missed, with an error in a change of 23%, against a bar of 15% and 40% for predicting no change", "least_change_taken_as_resolved": "27%"}, "mean bond length": {"bar": "missed, with an error in a change of 2.7% among films, against a bar of 2% and 22% for predicting no change", "least_change_taken_as_resolved": "4%"}, "mean coordination number": {"bar": "missed, with an error in a change of 13% (15% among films), against a bar of 10% and 69% for predicting no change", "least_change_taken_as_resolved": "17%"}}, "failed": {"refractive index": "an error in a change of 76%, against a bar of 3.5% and 18% for predicting no change"}}, "atoms_in_the_cell": {"C": 90, "Si": 10}, "density_g_per_cm3": 3.235, "youngs_modulus_gpa": 621.32, "mean_coordination": 3.74, "mean_bond_length_angstrom": 1.591, "formation_energy_ev_per_atom": 0.625, "pressure_gpa": 16.843, "bulk_modulus_gpa": 337.23, "shear_modulus_gpa": 260.418, "hse06_gap_between_levels_at_gamma_ev": 0.737, "failures": ["It gave no response to a field. Its ε∞ was very uneven or far too large, as a level in the gap can make it, and is left out."], "structure_from_the_learned_potential": {"cubic_cell_side_angstrom": 8.875, "positions_angstrom": {"C": [[1.66, 3.988, 3.103], [2.771, 7.502, 2.91], [8.714, 7.43, 2.424], [6.657, 4.697, 5.84], [5.521, 5.846, 7.508], [5.229, 2.875, 7.05], [1.521, 0.547, 8.845], [0.537, 3.065, 3.513], [2.585, 1.711, 4.068], [4.721, 6.018, 5.099], [7.243, 1.783, 2.574], [3.957, 2.5, 3.728], [2.783, 3.479, 6.512], [2.214, 1.052, 2.839], [8.807, 4.375, 6.858], [8.472, 4.134, 4.246], [0.695, 4.588, 0.337], [3.303, 6.775, 8.542], [2.391, 5.66, 4.563], [7.44, 4.653, 6.945], [0.879, 4.417, 7.836], [3.826, 8.063, 8.858], [4.232, 7.818, 2.875], [8.228, 5.398, 3.515], [6.171, 2.526, 0.301], [5.443, 6.644, 0.842], [7.61, 1.805, 7.246], [8.717, 3.647, 0.958], [1.246, 2.314, 4.66], [4.377, 4.43, 0.254], [6.695, 8.166, 5.806], [3.784, 2.111, 1.245], [6.539, 1.553, 3.883], [0.159, 2.23, 1.071], [0.276, 6.191, 2.878], [4.983, 1.606, 0.368], [2.686, 2.742, 0.472], [5.595, 3.643, 2.4], [6.921, 5.708, 3.361], [7.255, 1.69, 8.534], [6.375, 6.973, 3.04], [3.053, 3.902, 8.757], [0.165, 1.48, 5.362], [7.056, 0.495, 1.737], [8.841, 1.953, 2.595], [5.03, 6.722, 2.291], [4.293, 3.772, 6.099], [1.09, 5.787, 5.351], [1.527, 5.354, 2.486], [5.558, 0.366, 1.197], [4.218, 3.011, 2.359], [1.408, 1.996, 0.264], [1.504, 5.421, 1.025], [5.257, 5.173, 6.189], [1.745, 3.529, 5.389], [2.789, 8.822, 0.712], [6.495, 2.202, 6.335], [2.505, 4.193, 4.339], [4.736, 4.965, 4.01], [6.075, 4.498, 3.589], [3.334, 6.452, 5.417], [4.165, 5.497, 2.727], [0.242, 8.771, 0.38], [2.71, 6.039, 3.097], [0.049, 1.479, 6.772], [3.077, 0.77, 5.211], [2.072, 7.768, 1.535], [4.56, 1.529, 7.719], [6.989, 3.89, 4.652], [4.563, 5.871, 8.7], [4.534, 0.501, 4.987], [0.519, 4.433, 5.512], [7.416, 8.054, 2.671], [0.721, 8.373, 1.769], [6.645, 2.991, 1.688], [7.575, 4.093, 1.403], [6.56, 4.883, 8.082], [2.066, 6.63, 0.55], [4.441, 4.368, 1.787], [3.294, 0.848, 1.831], [4.987, 1.258, 3.765], [1.284, 1.441, 7.66], [2.325, 4.404, 7.584], [3.998, 3.762, 4.551], [0.898, 0.739, 2.619], [5.25, 8.065, 0.285], [8.064, 0.962, 0.61], [6.826, 2.489, 4.965], [4.58, 0.317, 2.443], [5.646, 3.679, 8.356]], "Si": [[6.523, 7.496, 7.501], [0.442, 7.373, 5.968], [2.42, 6.224, 6.964], [5.573, 0.635, 6.439], [5.341, 7.645, 4.568], [2.349, 8.016, 4.828], [7.79, 0.189, 4.581], [2.907, 1.667, 6.879], [8.736, 7.183, 8.302], [7.221, 5.775, 0.673]]}}, "structure_relaxed_by_dft": {"cubic_cell_side_angstrom": 8.875, "positions_angstrom": {"C": [[1.659, 4.006, 3.115], [2.798, 7.511, 2.937], [8.678, 7.474, 2.456], [6.644, 4.653, 5.831], [5.507, 5.856, 7.456], [5.216, 2.862, 7.06], [1.514, 0.582, 0.011], [0.547, 3.081, 3.544], [2.63, 1.705, 4.116], [4.752, 6.014, 5.076], [7.233, 1.781, 2.562], [3.983, 2.488, 3.767], [2.801, 3.496, 6.519], [2.218, 1.083, 2.877], [8.802, 4.333, 6.87], [8.517, 4.14, 4.28], [0.673, 4.6, 0.361], [3.225, 6.782, 8.501], [2.413, 5.675, 4.556], [7.425, 4.61, 6.921], [0.863, 4.399, 7.854], [3.773, 8.093, 8.867], [4.305, 7.82, 2.915], [8.237, 5.414, 3.562], [6.154, 2.534, 0.306], [5.415, 6.656, 0.754], [7.61, 1.81, 7.257], [8.698, 3.664, 0.986], [1.297, 2.33, 4.694], [4.371, 4.429, 0.233], [7.26, 7.844, 5.464], [3.769, 2.123, 1.276], [6.525, 1.539, 3.864], [0.14, 2.251, 1.086], [0.268, 6.217, 2.933], [4.957, 1.624, 0.395], [2.665, 2.759, 0.52], [5.584, 3.633, 2.389], [6.923, 5.652, 3.274], [7.256, 1.712, 8.551], [6.417, 6.86, 2.804], [3.036, 3.883, 8.768], [0.243, 1.534, 5.412], [7.018, 0.471, 1.704], [8.838, 1.97, 2.614], [5.03, 6.7, 2.241], [4.303, 3.788, 6.102], [1.122, 5.814, 5.431], [1.51, 5.395, 2.505], [5.511, 0.384, 1.21], [4.213, 3.011, 2.377], [1.393, 2.025, 0.29], [1.451, 5.462, 1.047], [5.234, 5.145, 6.163], [1.776, 3.544, 5.411], [2.747, 8.861, 0.728], [6.486, 2.125, 6.353], [2.527, 4.208, 4.353], [4.751, 4.965, 3.991], [6.084, 4.457, 3.565], [3.355, 6.465, 5.4], [4.171, 5.499, 2.702], [0.229, 8.813, 0.416], [2.721, 6.048, 3.092], [0.074, 1.507, 6.809], [3.112, 0.726, 5.255], [2.068, 7.791, 1.566], [4.517, 1.569, 7.774], [6.971, 3.849, 4.651], [4.527, 5.887, 8.655], [4.622, 0.436, 5.047], [0.541, 4.429, 5.543], [7.344, 7.924, 2.407], [0.712, 8.416, 1.818], [6.638, 2.995, 1.67], [7.538, 4.12, 1.378], [6.528, 4.873, 8.041], [1.974, 6.677, 0.536], [4.439, 4.362, 1.776], [3.282, 0.854, 1.864], [4.999, 1.241, 3.807], [1.278, 1.479, 7.701], [2.305, 4.382, 7.603], [4.011, 3.761, 4.557], [0.883, 0.759, 2.695], [5.081, 8.072, 0.405], [8.051, 0.978, 0.617], [6.806, 2.457, 4.972], [4.58, 0.332, 2.476], [5.621, 3.681, 8.349]], "Si": [[6.555, 7.534, 7.231], [0.256, 7.345, 5.912], [2.475, 6.144, 6.933], [5.507, 0.548, 6.644], [5.448, 7.624, 4.556], [2.31, 8.019, 4.8], [7.847, 0.441, 4.651], [2.902, 1.68, 6.899], [8.743, 7.26, 8.3], [7.205, 5.793, 0.568]]}}, "run_times": ["melt and quenches on learned NEPs in LAMMPS, and an anneal on PET-MAD-S 1.6, 6 runs (100 atoms): 3,224 to 4,049 s each on 4 vCPUs (AMD EPYC, Intel Xeon).", "r²SCAN+rVV10 relaxation in VASP, 5 runs (100 atoms): 228 to 372 s each on 16 vCPUs (AMD EPYC, Intel Xeon).", "r²SCAN response to a field in VASP, with no result: 31 s on 16 vCPUs (AMD EPYC).", "r²SCAN+rVV10 elastic constants in VASP, 5 runs (100 atoms): 428 to 635 s each on 16 vCPUs (AMD EPYC, Intel Xeon).", "HSE06 levels in VASP, 3 runs (100 atoms): 41 to 75 s each on 16 vCPUs (AMD EPYC, Intel Xeon).", "r²SCAN optical spectrum in VASP, 3 runs (100 atoms): 225 to 253 s each on 16 vCPUs (AMD EPYC).", "r²SCAN response to a field in VASP, 2 runs (100 atoms): 766 to 871 s each on 16 vCPUs (AMD EPYC, Intel Xeon).", "r²SCAN+rVV10 force constants in VASP, with no result: 447 s on 16 vCPUs (AMD EPYC).", "r²SCAN+rVV10 force constants in VASP (100 atoms): 475 s on 16 vCPUs (AMD EPYC)."]}